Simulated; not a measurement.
{"formula": "Nd3S2Br5", "space_group": "Pnma", "property": "dielectric response", "method": {"name": "r²SCAN perturbation theory for the field, and r²SCAN+rVV10 finite displacements for the vibrations, at 0 K", "program": "our DFT code", "known_error": "In our tests against measurements, in r²SCAN, electronic permittivities of main-group and closed-shell compounds were typically 4% too high (65 crystals), and static ones under 20 were 4% off (85, mostly measured at room temperature), but no tested crystal had 4f in the core without being an oxide."}, "notes": ["The indices and the reflectance, at normal incidence, hold well below the gap and above the vibrations, and the polarisability is by Clausius and Mossotti's relation. A single permittivity is a mean over directions, and the single index and the reflectance follow from the mean electronic permittivity. The principal indices are listed lowest first, and the birefringence is their spread.", "Tensors have x along a and y in the plane of a and b, and a Born tensor is that of the atom at its site's listed position, with a row for each direction of the field. An element's sites are numbered in the structure's order.", "The listed frequencies are harmonic, at Γ and transverse, with each degenerate set given once. Stability away from Γ wasn't calculated.", "The remaining notes are on the crystal's structure and ground state.", "Nd is calculated as trivalent, with its 4f electrons held in the core, so their moment and levels are left out. Its PAW file is pslibrary's, regenerated with an added f projector that was set by agreement with VASP.", "The gap in r²SCAN+rVV10 is usually too narrow, but the 4f levels that are left out, above all Pr's and Tb's, can really lie inside a wide gap, and make the real one narrower still."], "caution": "Some of these results are doubtful; see the notes after them.", "structure": {"cell": {"a": 7.217, "b": 22.469, "c": 6.832}, "sites": [["Nd", "4c", 0.046, 0.25, 0.0556], ["Nd", "8d", 0.1202, 0.1028, 0.4457], ["S", "8d", 0.1667, 0.6741, 0.694], ["Br", "4c", 0.1685, 0.25, 0.6332], ["Br", "8d", 0.0191, 0.6192, 0.1482], ["Br", "8d", 0.182, 0.5197, 0.6641]], "relaxed_in": "r²SCAN+rVV10", "starting_structure": "a calculated one from the Materials Project"}, "values": {"static_permittivity": 13.3, "electronic_permittivity": 4.95, "ionic_permittivity": 8.32, "refractive_index": 2.22, "principal_refractive_indices": [2.18, 2.228, 2.263], "birefringence": 0.083, "reflectance_below_the_gap": 0.144, "electronic_polarisability_Å3_per_formula_unit": 37.6, "static_permittivity_tensor": [[11.3, 0, 0], [0, 17.5, 0], [0, 0, 11.0]], "electronic_permittivity_tensor": [[5.12, 0, 0], [0, 4.97, 0], [0, 0, 4.75]], "born_charges_e": [{"site": "Nd1", "mean": 3.85, "tensor": [[4.23, 0, 0.03], [0, 3.66, 0], [0.35, 0, 3.64]]}, {"site": "Nd2", "mean": 4.12, "tensor": [[4.34, -0.05, -0.27], [-0.06, 4.07, -0.25], [0.18, -0.25, 3.94]]}, {"site": "S", "mean": -2.42, "tensor": [[-3.02, -0.35, -0.16], [-0.35, -2.37, 0], [-0.18, -0.05, -1.87]]}, {"site": "Br1", "mean": -1.47, "tensor": [[-1.42, 0, 0.65], [0, -1.16, 0], [0.5, 0, -1.84]]}, {"site": "Br2", "mean": -1.44, "tensor": [[-1.47, 0.19, 0.73], [0.12, -0.99, 0.29], [0.65, 0.23, -1.87]]}, {"site": "Br3", "mean": -1.44, "tensor": [[-1.25, 0.01, -0.53], [0.05, -1.96, -0.59], [-0.48, -0.58, -1.11]]}], "infrared_active_frequencies_cm-1": [30, 44, 45, 53, 64, 71, 72, 73, 79, 84, 85, 86, 87, 92, 99, 99, 103, 112, 113, 117, 120, 122, 122, 134, 137, 139, 141, 148, 154, 155, 157, 162, 164, 183, 216, 221, 226, 238, 243, 269, 270, 307, 312], "permittivity_that_each_adds": [1.52, 0.92, 0.07, 0.01, 0.14, 0.21, 0.0, 0.16, 0.14, 0.01, 0.04, 0.28, 0.03, 0.02, 0.04, 0.48, 0.09, 0.18, 0.12, 0.06, 0.07, 0.1, 0.15, 0.09, 0.01, 0.06, 0.39, 0.04, 0.14, 0.49, 0.6, 0.03, 0.29, 0.0, 0.0, 0.07, 0.02, 0.69, 0.19, 0.01, 0.29, 0.0, 0.05], "other_optical_frequencies_cm-1": [13, 28, 28, 36, 40, 41, 42, 53, 57, 61, 63, 64, 65, 66, 71, 74, 76, 81, 81, 82, 83, 83, 88, 88, 90, 92, 93, 96, 96, 97, 97, 102, 103, 104, 106, 111, 113, 114, 121, 127, 127, 128, 129, 133, 138, 139, 140, 146, 149, 151, 153, 156, 159, 162, 163, 163, 164, 164, 165, 216, 220, 220, 221, 228, 234, 234, 238, 244, 269, 290, 291, 299, 307, 312], "highest_polar_longitudinal_frequency_cm-1": 325}, "ground_state": {"method": "r²SCAN+rVV10", "program": "our DFT code", "energy_above_hull_meV_per_atom": 0, "magnetic_order_without_4f_moments": "none"}, "notes_on_the_results": {"notes": ["Of the 8.32 that the ions add to the mean permittivity, 1.52 comes from the vibration at 30 cm⁻¹ (kinetic energy 73% Br and 25% Nd), 0.92 from that at 44 cm⁻¹ (52% Br and 44% Nd) and 0.69 from that at 238 cm⁻¹ (88% S and 11% Nd). The polar vibrations' mean frequency, weighted by what each adds and taken over inverse squares, is 57 cm⁻¹.", "The lowest optical vibration's kinetic energy is 58% Br and 41% Nd, and the highest one's 92% S.", "The lowest frequency is too near zero to tell whether the crystal would distort, since for such a vibration a real one under 20 cm⁻¹ can't be told from an imaginary one.", "The structure's symmetry forbids piezoelectricity."]}, "run_times": {"this_property": ["Our DFT code, r²SCAN+rVV10 finite-difference Γ-point phonons with their ground state (40 atoms, 12 k-points): 53 min on 16 vCPUs (Intel Xeon).", "Our DFT code, r²SCAN DFPT permittivity and Born charges with their ground state (40 atoms, 12 k-points, 72-point k-mesh for the field's response in a reduced basis): 7.9 min on 16 vCPUs (Intel Xeon).", "Together these used 16 vCPU-hours."]}}